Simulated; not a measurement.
{"formula": "Y4In2O", "space_group": "I4/mmm", "property": "surface energy and work function", "of": {"face": "(1 0 3)", "termination": "half a plane of YO, with In at 0.30 Å beneath it as cut"}, "method": {"name": "r²SCAN on a slab", "program": "dft"}, "notes": ["The cut leaves half of one plane on each side, and a face that ends in a whole plane can have very different values.", "The slab is bare and stoichiometric. A learned potential (PET-OMat) chose its cut and starting positions, from which r²SCAN relaxed it, with its middle held."], "caution": "Some of these results are doubtful; see the notes after them.", "structure": {"cell": {"a": 4.631, "c": 16.449}, "sites": [["Y", "4c", 0, 0.5, 0], ["Y", "4e", 0, 0, 0.1691], ["In", "4e", 0, 0, 0.3619], ["O", "2a", 0, 0, 0]], "relaxed_in": "r²SCAN", "starting_structure": "a calculated one from the Alexandria database", "slab": {"atoms": 56, "thickness_A": 14.2, "surface_cell": {"a": 4.63, "b": 21.53, "gamma": 90.0}}}, "values": {"surface_energy_J_per_m2": null, "work_function_eV": null}, "ground_state": {"method": "r²SCAN", "program": "dft", "energy_above_hull_meV_per_atom": 49, "magnetic_order": "none"}, "notes_on_the_results": {"notes": ["More than 3.5 Å below the face, neighbouring atoms move 0.5 Å against each other as the slab relaxes, so it may no longer be a piece of this crystal. So its figures are unreliable, and none is given as a value.", "The cut breaks 16.0 Y–In (3.17 to 3.31 Å), 12.0 Y–Y (3.27 to 3.62 Å) and 4.0 Y–O (2.32 to 2.78 Å) bonds per nm², for the two new faces together.", "The remaining notes are on the crystal's structure and ground state.", "Another structure of this formula, one from Alexandria in space group P2_1/m, lies 9 meV per atom below the crystal.", "The ground state's bands, in r²SCAN, touch or overlap only slightly, and that functional can close a real gap."], "on_the_method": {"known_error": "None applies, since it gives no value."}}, "run_times": {"this_property": ["The learned potential PET-OMat, first guess at the structure, which DFT may not use (7 atoms): 15 s on 4 vCPUs (AMD EPYC).", "The learned potential PET-OMat, screening and relaxations of candidate slabs, 3 runs (at most 112 atoms): from 41 s (1 face) to 4.7 min (14 faces) on 16 vCPUs (AMD EPYC), summing to 6.5 min.", "r²SCAN relaxation in a fixed cell, 6 runs (cell with vacuum): from 26 s (14 atoms, 64 k-points, 5 steps) to 3.8 min (56 atoms, 16 k-points, 6 steps) on 16 vCPUs (Intel Xeon), summing to 13 min.", "r²SCAN single point, 4 runs: from 46 s (14 atoms, 144 k-points, cell with vacuum) to 66 s (7 atoms, 1,260 k-points) on 4 vCPUs (Intel Xeon), summing to 3.9 min.", "r²SCAN single point, 8 runs: from 28 s (14 atoms, 720 k-points) to 3.3 min (42 atoms, 48 k-points, cell with vacuum) on 16 vCPUs (Intel Xeon), summing to 14 min.", "r²SCAN single point with band energies (14 atoms, 144 k-points, bands at 17 k-points, cell with vacuum): 32 s on 16 vCPUs (Intel Xeon).", "Together these used 9.3 vCPU-hours.", "These runs were for 6 cuts of its faces together."]}}